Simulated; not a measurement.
{"formula": "Hf3Ti3GaSb2", "space_group": "P-62m", "property": "Bader charges", "method": {"name": "r²SCAN, with Bader's analysis of the density", "program": "our DFT code", "known_error": "In our tests on over 100 crystals, our DFT code's and VASP's mean charges of an element differed by 0.01 e in the median, and by about 0.3 e at most, in perchlorates, where our DFT code's match a calculation with all the electrons."}, "notes": ["A Bader charge is not an oxidation state: in a salt it's usually smaller, and in an alloy it also counts how the atoms share the space.", "Our own script averages the atoms' charges, and gives any maximum of the density on a bond between two like atoms of a non-metal or metalloid to those atoms.", "Electrons between the atoms, as in an electride, count as an atom's unless the density has a maximum there.", "The values leave out spin–orbit coupling."], "structure": {"cell": {"a": 7.208, "c": 3.89}, "sites": [["Hf", "3f", 0.3964, 0, 0], ["Ti", "3g", 0.7658, 0, 0.5], ["Ga", "1a", 0, 0, 0], ["Sb", "2d", "1/3", "2/3", 0.5]], "relaxed_in": "r²SCAN", "starting_structure": "a calculated one from the Open Quantum Materials Database"}, "values": {"mean_charges_e": {"Hf": 1.02, "Ti": 0.96, "Ga": -2.03, "Sb": -1.96}, "mean_basin_volumes_Å3": {"Hf": 17.9, "Ti": 12.8, "Ga": 22.6, "Sb": 30.1}}, "ground_state": {"method": "r²SCAN", "program": "our DFT code", "energy_above_hull_meV_per_atom": 0, "magnetic_order": "none"}, "run_times": {"this_property": ["Our DFT code, r²SCAN single point with Bader charges (9 atoms, 637 k-points): 54 s on 4 vCPUs (AMD EPYC)."]}}